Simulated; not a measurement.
{"formula": "Cu2HfTe2Se", "space_group": "C2/m", "property": "lattice thermal conductivity", "of": {"temperature_K": 300}, "method": {"name": "the phonons' Boltzmann equation with three-phonon, four-phonon and isotope scattering, and wave-like tunnelling between branches, on forces from r²SCAN", "program": "The DFT code, phono3py 4.13 and FourPhonon 1.3, with our own scripts for the force constants", "known_error": "In our test of r²SCAN near 300 K on 44 crystals that are bonded in three dimensions, it lay typically 13% above single crystals' measured values and 50% above polycrystals', and one in ten was off by a factor of 2."}, "notes": ["Te and Se are ordered here on sites with like surroundings, over which a real sample may mix them at random. The conductivity is the ordered model's. Scattering by disorder is left out, so the disordered alloy's may be several times lower, above all where it mixes unlike masses.", "The conductivity is a mean over directions, for the perfect lattice as it is at 0 K, whether or not that survives to this temperature.", "The force constants were fitted to the forces in 118 randomly displaced supercells, with Born charges found by perturbation theory with r²SCAN.", "The strongest bonds set the cubic forces' share, which says little of a loosely held atom.", "The carriers' medians are weighted by the heat that each mode carries, and that of the free path needn't be the product of the other two. These medians follow whichever modes still carry the heat, so more scattering can raise them.", "The carriers' speed along a direction is only its part that way, and the figures that name no direction are of the mean.", "Branches are counted from the lowest at each wavevector.", "The phonons' mesh has 810 wavevectors, and a listed mode's share of the heat is that of all its equivalent wavevectors together. The modes nearest Γ also stand for the longer waves that the mesh misses, so their shares, and those of the lowest frequencies, depend on the mesh.", "Tunnelling between branches is in the conductivity, and is left out of the shares of the heat and of the medians.", "An element's sites are numbered in the order in which the structure lists them.", "Wavevectors q are in the reciprocal axes of the conventional cell.", "The values leave out spin–orbit coupling.", "The remaining notes are on the crystal's structure and ground state.", "r²SCAN puts Cu's and Ag's filled d levels too high, so such a compound's gap is typically 0.6 to 1.1 eV too narrow, and can close."], "structure": {"cell": {"a": 19.885, "b": 4.021, "c": 7.238, "beta": 98.39}, "sites": [["Cu", "4i", 0.0451, 0, 0.1569], ["Cu", "4i", 0.287, 0, 0.5761], ["Hf", "4i", 0.3579, 0, 0.9488], ["Te", "4i", 0.2498, 0, 0.2166], ["Te", "4i", 0.419, 0, 0.6294], ["Se", "4i", 0.083, 0, 0.854]], "relaxed_in": "r²SCAN", "starting_structure": "a calculated one from the Open Quantum Materials Database"}, "values": {"conductivity_W_per_m_K": 2.5, "conductivity_by_axis_W_per_m_K": {"a": 2.1, "b": 3.8, "c": 1.5}, "principal_conductivities_W_per_m_K": [1.4, 2.3, 3.8], "isotopically_pure_conductivity_W_per_m_K": 2.5, "conductivity_in_100_nm_grains_W_per_m_K": 1.5, "conductivity_by_axis_within_one_100_nm_grain_W_per_m_K": {"a": 1.1, "b": 2.4, "c": 0.85}, "frequency_below_which_heat_is_carried_in_100_nm_grains_cm-1": {"50%": 37, "90%": 77}, "percent_of_heat_by_the_lowest_three_branches_in_100_nm_grains": 71, "lattice_thermal_diffusivity_mm2_per_s": 1.5, "isochoric_heat_capacity_MJ_per_m3_K": 1.67, "heat_carriers": {"median_free_path_nm": 63, "median_speed_km_per_s": 1.7, "median_lifetime_ps": 33, "percent_of_heat_capacity_that_carries_half_the_heat": 0.53}, "heat_carriers_along_the_best_direction": {"median_speed_km_per_s": 1.4, "median_lifetime_ps": 21, "percent_of_heat_capacity_that_carries_half_the_heat": 0.53}, "heat_carriers_along_the_worst_direction": {"median_speed_km_per_s": 1.2, "median_lifetime_ps": 43, "percent_of_heat_capacity_that_carries_half_the_heat": 0.18}, "frequency_below_which_heat_is_carried_cm-1": {"50%": 27, "90%": 62}, "percent_of_heat_by_frequency_cm-1": {"0 to 10": 8, "10 to 20": 19, "20 to 30": 30, "30 to 40": 13, "40 to 50": 12, "50 to 60": 7, "60 to 70": 3, "70 to 80": 2, "80 to 90": 2, "over 90": 3}, "percent_of_heat_by_branch": {"1": 26, "2": 29, "3": 27, "4": 6, "5": 3, "6": 1, "7 to 36": 8}, "modes_that_carry_the_most_heat": [{"branch": 3, "at": "q = (0, 1/15, 0)", "equivalent_wavevectors": 2, "frequency_cm-1": 21, "speed_km_per_s": 3.7, "lifetime_ps": 120, "percent_of_heat": 4.4}, {"branch": 3, "at": "q = (1/3, 1/15, 0)", "equivalent_wavevectors": 4, "frequency_cm-1": 27, "speed_km_per_s": 3.3, "lifetime_ps": 49, "percent_of_heat": 2.5}, {"branch": 2, "at": "q = (1/3, 1/15, 0)", "equivalent_wavevectors": 4, "frequency_cm-1": 17, "speed_km_per_s": 2.1, "lifetime_ps": 120, "percent_of_heat": 2.4}, {"branch": 1, "at": "q = (1/3, 0, 0)", "equivalent_wavevectors": 2, "frequency_cm-1": 9, "speed_km_per_s": 1.6, "lifetime_ps": 300, "percent_of_heat": 2.2}, {"branch": 3, "at": "q = (0, 0, 1/9)", "equivalent_wavevectors": 2, "frequency_cm-1": 16, "speed_km_per_s": 3.1, "lifetime_ps": 93, "percent_of_heat": 2.2}, {"branch": 3, "at": "q = (0, 1/15, 1/9)", "equivalent_wavevectors": 4, "frequency_cm-1": 25, "speed_km_per_s": 3.3, "lifetime_ps": 42, "percent_of_heat": 2.1}, {"branch": 3, "at": "q = (1/3, 0, 0)", "equivalent_wavevectors": 2, "frequency_cm-1": 21, "speed_km_per_s": 3.6, "lifetime_ps": 52, "percent_of_heat": 2.0}, {"branch": 3, "at": "q = (1/3, 1/15, −1/9)", "equivalent_wavevectors": 4, "frequency_cm-1": 27, "speed_km_per_s": 3.0, "lifetime_ps": 50, "percent_of_heat": 2.0}], "heat_capacity_weighted_anharmonic_linewidth_percent_of_frequency": 2.3, "cubic_forces_at_classical_thermal_displacements_percent_of_harmonic": 21, "four_phonon_percent_of_heat_carrying_phonons_scattering": 7, "tunnelling_percent_of_conductivity": 4}, "ground_state": {"method": "r²SCAN", "program": "dft", "energy_above_hull_meV_per_atom": 14, "magnetic_order": "none"}, "notes_on_the_results": {"notes": ["The direction of the lowest principal value lies 19° from c.", "The conductivity would be 7% higher without four-phonon scattering, and 1% lower in the relaxation-time approximation.", "Our own correction for the longest sound waves, which phono3py's mesh samples poorly, gives 15% of the conductivity.", "The grains' walls are taken to scatter every phonon. The conductivity in grains includes 0.09 W/(m K) of tunnelling, which was calculated again with the walls' scattering added to the modes' widths. The values by axis within one grain include tunnelling.", "Tunnelling isn't calculated again for the mean values without four-phonon scattering and with one isotope of each element, but is held at 0.09 W/(m K).", "By the fitted force constants, the lowest optical mode at Γ is 39 cm⁻¹, moving the atoms mostly along b, with 41% of its kinetic energy on Te (38% on Te2), 29% on Hf and 21% on Cu (21% on Cu1); and the lowest mode of the waves that double the cell, at the zone-boundary point q = (1, 0, 0), is 22 cm⁻¹, moving the atoms mostly along b, with 41% of its kinetic energy on Te (24% on Te1 and 18% on Te2), 27% on Hf, 22% on Cu (13% on Cu2) and 10% on Se. Under 40 cm⁻¹ the fit can be off by tens of cm⁻¹, and can hide a weak instability. A mode can be low because its atoms are heavy, so these shares needn't show which atom is held most loosely.", "A separate calculation of its harmonic spectrum, by frozen waves, found no imaginary mode at its own wavevectors."]}, "run_times": {"this_property": ["Drawing of randomly displaced supercells: 1 s on 4 vCPUs (AMD EPYC).", "r²SCAN single point, 122 runs: from 31 s (36 atoms, 3×3×3 k-mesh) to 3.8 min (60 atoms, 40 k-points) on 16 vCPUs, summing to 2.7 h.", "r²SCAN DFPT permittivity and Born charges with their ground state (12 atoms, 135 k-points, 375-point k-mesh for the density and further k-points of its own for the field's response): 5.2 min on 16 vCPUs (Intel Xeon).", "phono3py and FourPhonon, phonon Boltzmann transport with three-phonon scattering and randomly sampled four-phonon processes, after a fit of force constants to given forces (12 atoms, 810 three-phonon q-points): 8.1 min on 16 vCPUs (AMD EPYC).", "Together these used 47 vCPU-hours."]}}